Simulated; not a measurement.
{"material": "amorphous Zr₅₇Mg₄₃ oxide", "nominal_atomic_percent": {"Mg": 16.73, "O": 61.09, "Zr": 22.18}, "how_its_cells_were_made": "The learned potential PET-MAD-S 1.6 cooled 6 melts of about 99 atoms (starting temperature 3500 to 3900 K) at 80 to 740 K/ps, with its pressure corrected to DFT's, to 45% of their starting temperature, and then to 300 K in a few ps. VASP, in r²SCAN+rVV10 without spin, then relaxed each glass's atoms and volume at 0 K. Springs kept the hot anions from pairing. So fast a quench leaves more disorder than a real glass has, and the composition may really crystallise or unmix.", "cell": "Number 3 of 6. One cell's values scatter about the glass's.", "atoms_in_the_cell": {"Mg": 17, "O": 61, "Zr": 22}, "structure": {"method": "A learned potential's quench, last relaxed in r²SCAN+rVV10 by our DFT code.", "cubic_cell_side_angstrom": 10.65, "positions_angstrom": {"Mg": [[10.48, 4.49, 5.25], [4.35, 10.42, 7.7], [5.22, 7.7, 10.53], [2.39, 8.8, 5.58], [3.44, 5.53, 5.3], [4.11, 0.22, 4.1], [6.33, 4.95, 9.27], [7.97, 8.1, 1.06], [0.65, 6.97, 7.71], [8.87, 5.05, 2.18], [10.11, 2.04, 3.19], [10.16, 3.27, 0.27], [8.89, 7.13, 4.1], [5.57, 3.0, 3.6], [4.79, 2.36, 9.28], [1.76, 1.75, 9.46], [5.09, 2.22, 6.47]], "O": [[2.44, 3.91, 5.95], [10.46, 2.54, 5.45], [3.0, 3.31, 9.41], [8.83, 9.93, 9.16], [2.38, 5.71, 8.82], [7.12, 6.69, 4.94], [9.86, 6.53, 9.18], [4.89, 7.69, 3.73], [0.16, 5.17, 7.06], [5.45, 3.86, 7.63], [2.73, 6.12, 3.62], [8.18, 2.76, 7.99], [0.11, 3.57, 9.11], [1.2, 0.94, 3.55], [6.53, 2.84, 5.36], [9.74, 8.58, 0.56], [8.81, 1.58, 10.41], [4.93, 6.42, 6.51], [7.08, 7.77, 10.08], [8.09, 4.3, 10.19], [3.75, 0.77, 1.92], [3.52, 0.65, 9.55], [4.14, 9.02, 0.95], [2.71, 4.06, 1.53], [6.73, 4.22, 2.4], [1.08, 10.23, 5.88], [9.25, 9.04, 3.9], [7.49, 5.9, 7.91], [4.81, 6.2, 9.37], [8.48, 1.41, 4.12], [3.63, 2.26, 3.94], [1.32, 9.76, 1.09], [2.33, 6.56, 0.83], [6.08, 10.05, 4.47], [9.06, 3.14, 1.89], [2.2, 7.05, 6.45], [10.53, 5.35, 0.98], [8.82, 0.55, 6.91], [6.26, 1.33, 10.33], [6.93, 9.61, 1.66], [5.38, 3.8, 10.61], [0.9, 1.82, 0.67], [5.17, 4.83, 4.47], [0.82, 10.65, 9.22], [10.09, 5.61, 3.74], [9.95, 8.33, 7.21], [1.56, 1.96, 7.47], [8.55, 4.4, 6.07], [2.66, 9.31, 3.71], [1.57, 8.12, 9.22], [4.82, 6.4, 1.43], [4.21, 8.8, 9.04], [6.36, 1.47, 2.35], [3.68, 0.88, 6.06], [6.96, 8.72, 7.17], [5.82, 1.04, 7.86], [0.91, 7.64, 2.54], [7.87, 6.73, 2.38], [4.12, 8.89, 6.47], [1.0, 3.47, 3.36], [9.69, 0.2, 2.16]], "Zr": [[2.62, 9.61, 10.17], [7.24, 2.92, 0.87], [3.57, 4.98, 10.55], [10.09, 0.01, 0.17], [5.83, 8.27, 5.57], [6.47, 4.9, 6.17], [8.5, 2.31, 5.9], [7.68, 0.95, 8.71], [1.94, 1.89, 5.45], [10.49, 10.21, 7.4], [3.24, 7.73, 2.46], [5.4, 0.16, 1.07], [9.17, 4.61, 8.28], [0.52, 9.6, 3.05], [8.19, 7.87, 8.45], [3.67, 7.19, 7.92], [0.42, 7.16, 0.13], [7.78, 10.42, 3.37], [2.32, 2.19, 2.23], [1.71, 4.01, 7.86], [1.23, 5.34, 2.58], [6.01, 6.06, 3.02]]}}, "density": {"method": "The volume that VASP's r²SCAN+rVV10 gave after the learned potential's quench.", "known_error": "It was 4% from the measured density (root mean square) in 45 oxide glasses and dense films.", "g_per_cm3": 4.67}, "thermal_conductivity": {"method": "Calculated by the harmonic theory of Allen and Feldman, in r²SCAN+rVV10 without spin, by our plane-wave PAW DFT code. That relaxed the cell's atoms again at its volume, to 0.003 eV/Å, and found its force constants by perturbation theory, at 500 eV and Γ. They were interpolated to 4×4×4 wavevectors, with the long-ranged forces of the Born charges. A mode's diffusivity sums its couplings to the others by the heat flux, and we gave that sum's delta function a Gaussian's standard deviation of 1.2 meV, which is four spacings of the lower half of the modes. The modes have Bose–Einstein statistics, and the structure is frozen at every temperature. Anharmonicity, the long free paths of sound waves, any electrons' heat and a film's interfaces are left out.", "known_error": "It usually reads low, and it failed its check on films. For about 55 bulk oxide glasses at room temperature, it gave a median 0.8 of the measured value, and 0.65 to 1.1 for eight in ten. About a quarter of those were measured as diffusivities, which we multiplied by our own heat capacities. For 19 oxide and nitride films the median was 0.8 too, but that range was 0.5 to 1.6, and it predicted the changes between one laboratory's films no better than assuming none. In–Zn and In–Ga–Zn oxides read 0.45 to 0.75, and no oxide of Hf or Zr could be checked. Other temperatures are nearly unchecked, and the cold values can be much lower still, as Si₃N₄'s was at 100 K.", "cautions": ["Some of these results are doubtful; see the notes after them."], "at_300_k_w_per_m_k": 1.09, "along_x_y_and_z_at_300_k_w_per_m_k": [1.09, 1.1, 1.08], "by_temperature_w_per_m_k": {"100 K": 0.503, "150 K": 0.734, "200 K": 0.899, "250 K": 1.01, "300 K": 1.09, "400 K": 1.18, "500 K": 1.24, "600 K": 1.27}, "notes_on_the_results": {"cautions": ["In this cell, the Bragg reflections are near or over our limit for a glass, so there may be some crystalline order."]}}, "dielectric_response": {"method": "Perturbation theory in r²SCAN+rVV10 by our DFT code, on a shifted 2×2×2 mesh, with the ions' part from the harmonic modes at Γ. One soft mode can dominate that part in a cell.", "known_error": "These weren't themselves checked against measurements. In 356 oxide cells both constants were a median 2% above those of a method in VASP, whose static constant erred by about 25% against measured oxides. That one was 1.6 to 1.8 times too high for five of nine films with much La or Zr, and only 0.4 to 0.6 of the four highest measured constants, those of Nb₂O₅, SrTa₂O₆, LaLuO₃ and a bismuth borate.", "electronic_dielectric_constant": 4.04, "static_dielectric_constant": 18.6, "mean_born_charges_e": {"Mg": 2.11, "O": -2.36, "Zr": 4.92}}, "notes_on_the_results": {"remarks": ["3 of the 6 melts showed Bragg peaks at first, and ended amorphous only when cooled again, faster."]}, "run_times": ["r²SCAN+rVV10 relaxation, perturbation theory with a field and Allen–Feldman sums in our DFT code (100 atoms): 538 s on 16 vCPUs (AMD EPYC)."]}